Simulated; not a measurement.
{"formula": "PtCu3", "space_group": "Pm-3m", "property": "relaxed structure and ground state", "method": {"name": "vdW-DF3-opt2", "program": "VASP 6.6.1", "in_general": "The crystal is relaxed with density functional theory in VASP, a plane-wave PAW code, using vdW-DF3-opt2, a nonlocal van der Waals functional, with spin. DFT starts from a learned potential's guess (PET-MAD or PET-OMat) where that lies near the starting structure, and from the starting structure too where the guess goes far. A few collinear magnetic orders are tried wherever a moment survives, and the relaxation keeps the starting symmetry unless such an order lowers it. All this is at 0 K, for perfectly ordered crystals, without zero-point energy, spin–orbit coupling or a Hubbard U. VASP gives the energies, forces and stresses, and our own optimiser moves the atoms and the cell, with the stress corrected for the finite cutoff."}, "values": {"volume_Å3_per_atom": 12.68, "density_g_per_cm3": 12.63, "formation_energy_eV_per_atom": -0.135, "band_gap_eV": 0.0, "magnetic_order": "none"}, "structure": {"cell": {"a": 3.702}, "sites": [["Pt", "1a", 0, 0, 0], ["Cu", "3c", 0, 0.5, 0.5]], "relaxed_in": "vdW-DF3-opt2", "starting_structure": "a calculated one from the Materials Project", "before_relaxation": {"space_group": "Pm-3m", "cell": {"a": 3.683}, "sites": [["Pt", "1a", 0, 0, 0], ["Cu", "3c", 0, 0.5, 0.5]]}}, "notes_on_the_results": {"notes": ["Relaxed PtCu₃: space group Pm-3m, 4 atoms in the primitive cell, 12.68 Å³ per atom, 12.63 g/cm³", "Neighbours: Pt has 12 Cu at 2.62 Å [cuboctahedron]. Cu has 4 Pt at 2.62 Å and 8 Cu at 2.62 Å [cuboctahedron]. The shortest Pt–Pt distance is 3.70 Å.", "Formation energy: −0.135 eV per atom, from fcc Pt (space group Fm-3m) and fcc Cu (space group Fm-3m).", "Magnetism: no moments. No lower state came from starting with parallel spins.", "Band gap (vdW-DF3-opt2): none, so it is a metal. The density of states at the Fermi level, averaged over about 0.1 eV, is 0.41 per eV per atom."]}, "run_times": {"this_calculation": ["VASP, vdW-DF3-opt2 single point, 3 runs (4 atoms, light settings): from 18 s (500 k-points, spin-polarised) to 24 s (5×5×5 k-mesh, spin-polarised) on 16 vCPUs, summing to 60 s.", "The learned potential PET-OMat, finite-difference Hessian to precondition DFT's relaxation, 2 runs (4 atoms): 6 to 9 s each on 4 vCPUs (AMD EPYC).", "VASP, vdW-DF3-opt2 relaxation, 2 runs (4 atoms, 3 steps): 71 s (500 k-points) and 83 s (2,000 k-points) on 16 vCPUs (AMD EPYC).", "VASP, vdW-DF3-opt2 single point with band energies (4 atoms, 864 k-points, bands at 85 k-points): 31 s on 16 vCPUs (AMD EPYC).", "Together these used 66 vCPU-minutes."]}}